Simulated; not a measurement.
{"formula": "SrMg3SnN4", "space_group": "I4_1/a", "property": "relaxed structure and formation energy", "method": {"name": "r²SCAN", "program": "dft", "known_error": "On compounds other than oxides and halides in our tests, it missed measured formation enthalpies by 0.06 eV per atom and volumes by 1.6% on average. Its competing phases and elements may have used any of our builds. Put on one zero, their energies agreed within 0.13 meV per atom in nine of ten, but about one magnetic run in fifty ended in another state."}, "notes": ["A learned potential took the relaxation's first steps, and DFT finished it. No distortion of lower symmetry was looked for, except any that an order of spins or orbitals brings, so the crystal may be unstable against one.", "The values with spin–orbit coupling rest on a further run, with no atom moved. All the others leave it out.", "The hull is built from a list of measured and predicted phases of these elements, in the same method. Most of those were relaxed by a learned potential and then loosely by DFT, which in a few left the potential's cell as it was.", "A label such as Mg1 counts that element's sites, in the structure's order.", "Our list of phases has no other structure of this formula, so none was compared.", "The gap in r²SCAN is typically 20 to 30% too narrow, by our tests."], "values": {"formation_energy_eV_per_atom": -0.777, "energy_above_hull_meV_per_atom": 0, "cohesive_energy_eV_per_atom": 4.04, "band_gap_eV": 1.96, "gap_is_direct": true, "least_direct_gap_eV": 1.96, "density_g_per_cm3": 4.39, "volume_Å3_per_atom": 14.08, "magnetic_order": "none", "formation_energy_with_spin_orbit_eV_per_atom": -0.776, "band_gap_with_spin_orbit_eV": 1.97, "least_direct_gap_with_spin_orbit_eV": 1.97, "dimensions_of_bonding": 3, "is_polar": false, "nearest_neighbours_Å": {"Mg–N": 2.04, "Sn–N": 2.05, "Sr–N": 2.85}, "neighbours": {"Sr": "8 N at 2.85 to 2.97 Å [SrN₈ cube]", "Mg1, Mg2 and Mg3": "4 N at 2.04 to 2.20 Å [MgN₄, with angles of 93 to 122°]", "Sn": "4 N at 2.05 to 2.12 Å [SnN₄, with angles of 97 to 121°]", "N1, N2, N3 and N4": "3 Mg at 2.04 to 2.20 Å, 1 Sn at 2.05 to 2.12 Å and 2 Sr at 2.85 to 2.97 Å"}, "shortest_distances_of_other_pairs_Å": {"Mg–Mg": 2.82, "Mg–Sn": 2.85, "Sr–Mg": 3.39, "Sr–Sn": 3.43, "Sr–Sr": 3.46, "Sn–Sn": 3.96}, "lowest_mixture_of_other_formulas": [{"formula": "Mg3N2", "space_group": "Ia-3", "share_of_atoms": 0.476, "formation_energy_eV_per_atom": -0.922, "structure_is_from": "the Materials Project"}, {"formula": "SrN2", "space_group": "I4/mmm", "share_of_atoms": 0.238, "formation_energy_eV_per_atom": -0.654, "structure_is_from": "the Materials Project"}, {"formula": "MgSnN2", "space_group": "Pna2_1", "share_of_atoms": 0.191, "formation_energy_eV_per_atom": -0.501, "structure_is_from": "the Materials Project"}, {"formula": "SrSn2", "space_group": "P6_3mc", "share_of_atoms": 0.095, "formation_energy_eV_per_atom": -0.604, "structure_is_by_analogy": true}], "energy_above_that_mixture_meV_per_atom": -30}, "structure": {"origin_choice": 2, "cell": {"a": 12.107, "c": 13.835}, "sites": [["Sr", "16f", 0.245, 0.0002, 0.3125], ["Mg", "16f", 0.0209, 0.4069, 0.8137], ["Mg", "16f", 0.0238, 0.4076, 0.5609], ["Mg", "16f", 0.0241, 0.4117, 0.0642], ["Sn", "16f", 0.024, 0.4119, 0.3113], ["N", "16f", 0.0723, 0.0829, 0.4352], ["N", "16f", 0.0749, 0.0795, 0.1883], ["N", "16f", 0.0761, 0.0789, 0.6867], ["N", "16f", 0.0746, 0.0813, 0.9399]], "relaxed_in": "r²SCAN", "before_relaxation": {"source": "a guess, made by putting other elements into another crystal's structure, and relaxing or resizing it with learned potentials", "space_group": "I4_1/a", "origin_choice": 2, "cell": {"a": 12.129, "c": 13.88}, "sites": [["Sr", "16f", 0.2436, 0.0005, 0.3127], ["Mg", "16f", 0.0208, 0.4062, 0.8141], ["Mg", "16f", 0.0242, 0.4073, 0.5604], ["Mg", "16f", 0.0246, 0.4116, 0.0643], ["Sn", "16f", 0.0249, 0.413, 0.311], ["N", "16f", 0.0714, 0.0833, 0.4343], ["N", "16f", 0.0744, 0.0793, 0.1889], ["N", "16f", 0.0761, 0.0793, 0.6867], ["N", "16f", 0.0755, 0.0812, 0.9403]]}}, "notes_on_the_results": {"notes": ["Through its 8 N, Sr shares faces with 2 Sr, edges with 9 Mg and 3 Sn, and corners with 6 Mg and 2 Sn. Through their 4 N, Mg1 and Mg2 each share edges with 3 Sr, 1 Mg and 1 Sn, and corners with 2 Sr, 6 Mg (Mg–N–Mg 101 to 167°) and 2 Sn. Through its 4 N, Mg3 shares edges with 3 Sr and 2 Mg, and corners with 2 Sr, 4 Mg (Mg–N–Mg 104 to 167°) and 4 Sn. Through its 4 N, Sn shares edges with 3 Sr and 2 Mg, and corners with 2 Sr and 8 Mg.", "The formation energy is relative to fcc Sr (ferromagnetic in r²SCAN, unlike the real metal; the moments lower that metal by about 8 meV per Sr atom), hcp Mg, grey Sn and N₂ molecules.", "The relaxed crystal is itself among the listed phases, one built by analogy with a form of SrMg₃SiN₄.", "No moments survive from a start with parallel spins.", "The band gap is direct, at Γ. The valence bands are as high at a point near k = (0.19, 0.19, 0.45), to within 0.01 eV. Here k is in the reciprocal axes of the conventional cell."]}, "run_times": {"relaxation_and_ground_state": ["The learned potential PET-MAD, first guess at the structure, which DFT may not use (72 atoms): 21 s on 4 vCPUs (AMD EPYC).", "r²SCAN single point, 2 runs (72 atoms): 11 s (2×2×2 k-mesh, spin-polarised) and 20 s (45 k-points) on 16 vCPUs.", "r²SCAN single point (72 atoms, 2×2×2 k-mesh): 33 s on 4 vCPUs (Intel Xeon).", "r²SCAN relaxation (72 atoms, 2×2×2 k-mesh, 5 steps): 22 s on 16 vCPUs (Intel Xeon).", "r²SCAN single point with band energies, 2 runs (72 atoms, 2×2×2 k-mesh): 16 s (bands at 18 k-points) and 26 s (bands at 14 k-points) on 16 vCPUs.", "r²SCAN+SOC single point with band energies (72 atoms, 2×2×2 k-mesh, bands at 9 k-points): 91 s on 16 vCPUs (Intel Xeon).", "Together these used 53 vCPU-minutes."]}}